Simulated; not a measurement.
{"formula": "C14H13IN2PdS", "space_group": "P-1", "property": "band gap", "method": {"name": "HSE06, without phonons or spin–orbit coupling, but for the values that name the coupling", "program": "dft", "known_error": ""}, "notes": ["HSE06's band edges were sought on its k-mesh, at points where the ground state's bands lie at or near their edges, and where its own levels pointed to a narrower gap. So a place that symmetry doesn't fix is usually taken from those bands, and is only rough.", "The change that spin–orbit coupling makes to the gap is from HSE06 made self-consistent with it.", "Coordinates of k are in the reciprocal axes of the conventional cell."], "structure": {"cell": {"a": 7.244, "b": 9.225, "c": 11.502, "alpha": 108.26, "beta": 93.81, "gamma": 98.51}, "sites": [["N", "2i", 0.2196, 0.0776, 0.0263], ["N", "2i", 0.2621, 0.9427, 0.9904], ["H", "2i", 0.0042, 0.202, 0.5504], ["H", "2i", 0.1103, 0.3931, 0.567], ["H", "2i", 0.1025, 0.435, 0.3722], ["H", "2i", 0.0702, 0.4924, 0.8804], ["H", "2i", 0.1413, 0.3467, 0.1497], ["H", "2i", 0.212, 0.0012, 0.3982], ["H", "2i", 0.2202, 0.4082, 0.9611], ["H", "2i", 0.2495, 0.2574, 0.5867], ["H", "2i", 0.2426, 0.0685, 0.8093], ["H", "2i", 0.2447, 0.3902, 0.8048], ["H", "2i", 0.3016, 0.9415, 0.5935], ["H", "2i", 0.3831, 0.6795, 0.5317], ["H", "2i", 0.4233, 0.5481, 0.6876], ["Pd", "2i", 0.29, 0.8289, 0.1101], ["C", "2i", 0.1277, 0.2721, 0.5326], ["C", "2i", 0.1323, 0.3198, 0.3286], ["C", "2i", 0.1513, 0.2221, 0.3985], ["C", "2i", 0.1521, 0.2708, 0.2042], ["C", "2i", 0.1936, 0.074, 0.3418], ["C", "2i", 0.1934, 0.123, 0.1487], ["C", "2i", 0.2157, 0.0213, 0.2182], ["C", "2i", 0.21, 0.4651, 0.8915], ["C", "2i", 0.281, 0.9546, 0.7809], ["C", "2i", 0.296, 0.878, 0.8677], ["C", "2i", 0.3112, 0.882, 0.6607], ["C", "2i", 0.347, 0.7307, 0.8333], ["C", "2i", 0.358, 0.7344, 0.626], ["C", "2i", 0.3785, 0.6597, 0.7125], ["S", "2i", 0.3875, 0.6399, 0.9463], ["I", "2i", 0.3388, 0.6992, 0.2775]], "relaxed_in": "r²SCAN+rVV10", "starting_structure": "a measured one from the Crystallography Open Database"}, "values": {"band_gap_eV": 2.28, "gap_type": "indirect, but nearly direct", "valence_top_at": "zone-boundary point k = (0, 0, 0.5)", "conduction_bottom_at": "Γ", "least_direct_gap_eV": 2.3, "least_direct_gap_at": "near k = (−0.04, 0.04, 0.29)", "band_gap_with_spin_orbit_eV": 2.19, "gap_type_with_spin_orbit": "direct, or nearly so", "least_direct_gap_with_spin_orbit_eV": 2.19}, "ground_state": {"method": "r²SCAN+rVV10", "program": "dft", "energy_above_hull_meV_per_atom": 250, "band_gap_eV": 1.57, "band_gap_with_spin_orbit_eV": 1.51, "magnetic_order": "none"}, "notes_on_the_results": {"notes": ["At their nearest, the two edges' k-points lie 0.29 Å⁻¹ apart.", "The remaining notes are on the crystal's structure and ground state.", "Its volume ends 5% smaller than in the measured structure from which it began. The calculation leaves out thermal and zero-point expansion."]}, "run_times": {"this_property": ["HSE06 single point with band energies, 2 runs (64 atoms): 37 s (8 k-points, bands at 2 k-points) and 54 s (12 k-points, bands at 7 k-points) on 32 vCPUs (Intel Xeon).", "HSE06+SOC single point with band energies (64 atoms, 8 k-points, bands at 2 k-points): 4.3 min on 32 vCPUs (Intel Xeon).", "Together these used 3.1 vCPU-hours."]}}